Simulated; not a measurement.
{"formula": "TeO2", "space_group": "C2/c", "property": "lattice thermal conductivity", "of": {"temperature_K": 300}, "method": {"name": "the phonons' Boltzmann equation with three-phonon, four-phonon and isotope scattering, and wave-like tunnelling between branches, on forces from r²SCAN+rVV10", "program": "The DFT code, phono3py 4.13 and FourPhonon 1.3, with our own scripts for the force constants", "known_error": "In our test of r²SCAN+rVV10 near 300 K on 14 crystals of layers or chains, and none of molecules, it was typically a factor of 1.4 from the measured value, and mostly too high."}, "notes": ["The conductivity is a mean over directions, for the perfect lattice as it is at 0 K, whether or not that survives to this temperature.", "The force constants were fitted to the forces in 244 randomly displaced supercells, with Born charges found by perturbation theory with r²SCAN.", "Across weak bonds the value is the least sure: in three layered crystals, other random supercells moved it by 11 to 24%, and the ratio of the best direction to the worst by up to 37%.", "The strongest bonds set the cubic forces' share, which says little of a loosely held atom.", "The carriers' medians are weighted by the heat that each mode carries, and that of the free path needn't be the product of the other two. These medians follow whichever modes still carry the heat, so more scattering can raise them.", "The carriers' speed along a direction is only its part that way, and the figures that name no direction are of the mean.", "Branches are counted from the lowest at each wavevector.", "The phonons' mesh has 2,178 wavevectors, and a listed mode's share of the heat is that of all its equivalent wavevectors together. The modes nearest Γ also stand for the longer waves that the mesh misses, so their shares, and those of the lowest frequencies, depend on the mesh.", "Tunnelling between branches is in the conductivity, and is left out of the shares of the heat and of the medians.", "The grains' walls are taken to scatter every phonon. The values by axis within one grain have the bulk crystal's tunnelling.", "Wavevectors q are in the reciprocal axes of the conventional cell.", "The values leave out spin–orbit coupling.", "The remaining notes are on the crystal's structure and ground state.", "The gap in r²SCAN+rVV10 is typically 20 to 30% too narrow, by our tests."], "structure": {"cell": {"a": 7.236, "b": 4.925, "c": 5.256, "beta": 101}, "sites": [["Te", "4e", 0, 0.1785, 0.25], ["O", "8f", 0.1559, 0.0791, 0.6155]], "relaxed_in": "r²SCAN+rVV10", "starting_structure": "a calculated one from the Alexandria database"}, "values": {"conductivity_W_per_m_K": 6.3, "conductivity_by_axis_W_per_m_K": {"a": 4.9, "b": 2.5, "c": 11}, "isotopically_pure_conductivity_W_per_m_K": 6.4, "conductivity_in_100_nm_grains_W_per_m_K": 4.4, "conductivity_by_axis_within_one_100_nm_grain_W_per_m_K": {"a": 3.8, "b": 1.9, "c": 7.5}, "frequency_below_which_heat_is_carried_in_100_nm_grains_cm-1": {"50%": 66, "90%": 332}, "percent_of_heat_by_the_lowest_three_branches_in_100_nm_grains": 70, "lattice_thermal_diffusivity_mm2_per_s": 3.0, "isochoric_heat_capacity_MJ_per_m3_K": 2.07, "heat_carriers": {"median_free_path_nm": 25, "median_speed_km_per_s": 2.3, "median_lifetime_ps": 11, "percent_of_heat_capacity_that_carries_half_the_heat": 2.5}, "heat_carriers_along_the_best_direction": {"median_speed_km_per_s": 2.3, "median_lifetime_ps": 13, "percent_of_heat_capacity_that_carries_half_the_heat": 1.2}, "heat_carriers_along_the_worst_direction": {"median_speed_km_per_s": 1.2, "median_lifetime_ps": 11, "percent_of_heat_capacity_that_carries_half_the_heat": 1.4}, "frequency_below_which_heat_is_carried_cm-1": {"50%": 59, "90%": 274}, "percent_of_heat_by_frequency_cm-1": {"0 to 50": 42, "50 to 100": 36, "100 to 150": 3, "150 to 200": 5, "200 to 250": 2, "250 to 300": 3, "300 to 350": 1, "350 to 400": 2, "400 to 450": 2, "over 450": 3}, "percent_of_heat_by_branch": {"1": 18, "2": 26, "3": 35, "4": 2, "5": 2, "6": 3, "7 to 18": 14}, "modes_that_carry_the_most_heat": [{"branch": 3, "at": "q = (0, 0, 1/11)", "equivalent_wavevectors": 2, "frequency_cm-1": 32, "speed_km_per_s": 5.2, "lifetime_ps": 160, "percent_of_heat": 5.5}, {"branch": 3, "at": "q = (0, 1/11, 1/11)", "equivalent_wavevectors": 4, "frequency_cm-1": 33, "speed_km_per_s": 4.8, "lifetime_ps": 70, "percent_of_heat": 3.6}, {"branch": 3, "at": "q = (1/9, 0, −1/11)", "equivalent_wavevectors": 2, "frequency_cm-1": 33, "speed_km_per_s": 5.0, "lifetime_ps": 99, "percent_of_heat": 2.9}, {"branch": 3, "at": "q = (1/9, 1/11, −1/11)", "equivalent_wavevectors": 4, "frequency_cm-1": 35, "speed_km_per_s": 4.4, "lifetime_ps": 41, "percent_of_heat": 1.7}, {"branch": 3, "at": "q = (0, 1/11, 0)", "equivalent_wavevectors": 2, "frequency_cm-1": 15, "speed_km_per_s": 2.4, "lifetime_ps": 120, "percent_of_heat": 0.9}, {"branch": 3, "at": "q = (1/9, 0, 0)", "equivalent_wavevectors": 2, "frequency_cm-1": 21, "speed_km_per_s": 4.0, "lifetime_ps": 51, "percent_of_heat": 0.9}, {"branch": 3, "at": "q = (1/9, 1/11, −2/11)", "equivalent_wavevectors": 4, "frequency_cm-1": 59, "speed_km_per_s": 3.9, "lifetime_ps": 27, "percent_of_heat": 0.7}, {"branch": 3, "at": "q = (0, 1/11, 2/11)", "equivalent_wavevectors": 4, "frequency_cm-1": 60, "speed_km_per_s": 4.0, "lifetime_ps": 26, "percent_of_heat": 0.7}], "heat_capacity_weighted_anharmonic_linewidth_percent_of_frequency": 1.9, "cubic_forces_at_classical_thermal_displacements_percent_of_harmonic": 13, "four_phonon_percent_of_heat_carrying_phonons_scattering": 9, "tunnelling_percent_of_conductivity": 2}, "measured": ["Measured on TeO2 (paratellurite, P41212): thermal conductivity 3 W/(m K) (single crystal).", "Measured on TeO2 (paratellurite, P41212): thermal conductivity 3 W/(m K) (in the basal plane)."], "ground_state": {"method": "r²SCAN+rVV10", "program": "dft", "energy_above_hull_meV_per_atom": 11, "magnetic_order": "none"}, "notes_on_the_results": {"notes": ["The conductivity would be 11% higher without four-phonon scattering, and 3% lower in the relaxation-time approximation.", "Our own correction for the longest sound waves, which phono3py's mesh samples poorly, gives 9% of the conductivity.", "Tunnelling isn't calculated again for the mean values without four-phonon scattering, with one isotope of each element and in grains, but is held at 0.13 W/(m K).", "By the fitted force constants, the lowest optical mode at Γ is 116 cm⁻¹, moving the atoms mostly along a, with 98% of its kinetic energy on Te; and the lowest mode of the waves that double the cell, at q = (1/2, 1/2, 1/2), is 44 cm⁻¹, with 82% of its kinetic energy on Te and 18% on O.", "A separate calculation of its harmonic spectrum, by frozen waves, found no imaginary mode at its own wavevectors.", "The remaining notes are on the crystal's structure and ground state.", "The crystal lies 11 meV per atom above another structure of this formula, a measured one (COD 1530871) in space group P4_32_12, whose strongest bonds, judged by their lengths, form a three-dimensional network."]}, "run_times": {"this_property": ["Drawing of randomly displaced supercells: 1 s on 4 vCPUs (Intel Xeon).", "r²SCAN+rVV10 single point, 246 runs: from 6 s (18 atoms, 9 k-points) to 18 s (30 atoms, 12 k-points) on 4 vCPUs (AMD EPYC), summing to 42 min.", "r²SCAN+rVV10 single point, 2 runs (30 atoms, 16 k-points): 8 to 10 s each on 16 vCPUs (AMD EPYC).", "r²SCAN DFPT permittivity and Born charges with their ground state (6 atoms, 128 k-points, further k-points of its own for the field's response): 8 s on 16 vCPUs (AMD EPYC).", "phono3py and FourPhonon, phonon Boltzmann transport with three-phonon scattering and randomly sampled four-phonon processes, after a fit of force constants to given forces (6 atoms, 2,178 three-phonon q-points): 6.8 min on 16 vCPUs (Intel Xeon).", "Together these used 4.8 vCPU-hours."]}}